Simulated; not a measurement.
{"formula": "Ga4SnTe7", "space_group": "Pc", "property": "refractive index and optical absorption", "method": {"name": "r²SCAN+rVV10 by independent particles, moved to HSE06's gap, without excitons, local fields, phonons or spin–orbit coupling", "program": "dft", "known_error": "In our tests on 54 crystals with direct gaps over 1.2 eV, it missed the refractive index measured below the gap by 3% on average, while Abbe numbers were about a quarter too high, and absorption near the edge was often only half the measured."}, "notes": ["If p, d or f levels of Te form a band edge, spin–orbit coupling mixes them, which can brighten a weak or forbidden transition, though not one that parity forbids, and can shrink the spread between polarisations.", "The onsets share the error of HSE06's gap. In our tests on 150 semiconductors to which it gave 1 to 4 eV, HSE06 missed the measured gap by 0.3 eV on average, and was up to about 1 eV too narrow in ionic ones.", "The remaining notes are on the crystal's structure and ground state.", "The gap in r²SCAN+rVV10 is typically 20 to 30% too narrow, by our tests.", "With spin–orbit coupling a gap in r²SCAN+rVV10 is usually too narrow, so it needn't be nearer the real one than the gap without."], "caution": "Some of these results are doubtful; see the notes after them.", "structure": {"cell": {"a": 8.204, "b": 7.231, "c": 14.153, "beta": 107.3}, "sites": [["Ga", "2a", 0, 0.0647, 0], ["Ga", "2a", 0.2492, 0.422, 0.5067], ["Ga", "2a", 0.3742, 0.2462, 0.2438], ["Ga", "2a", 0.5014, 0.0746, 0.0039], ["Sn", "2a", 0.8479, 0.3557, 0.1941], ["Te", "2a", 0.0914, 0.0521, 0.1946], ["Te", "2a", 0.2083, 0.2473, 0.921], ["Te", "2a", 0.378, 0.4116, 0.696], ["Te", "2a", 0.4908, 0.2687, 0.4407], ["Te", "2a", 0.6126, 0.0474, 0.1987], ["Te", "2a", 0.7274, 0.2736, 0.9544], ["Te", "2a", 0.9504, 0.2727, 0.4311]], "relaxed_in": "r²SCAN+rVV10", "starting_structure": "a guess, made by putting other elements into another crystal's structure, and relaxing or resizing it with learned potentials"}, "values": {"refractive_index_at_long_wavelengths": 3.02, "electronic_permittivity": 9.09, "refractive_index_at_589_nm": 3.62, "refractive_index_at_589_nm_by_polarisation": {"along a": 3.48, "along b": 3.56, "perpendicular to the ab plane": 3.8}, "birefringence_at_long_wavelengths": 0.109, "birefringence_at_589_nm": 0.314, "abbe_number": null, "onset_of_direct_absorption_at_1_per_μm_eV": 1.88, "onset_above_band_gap_eV": 0.19, "onset_of_direct_absorption_at_10_per_μm_eV": 2.47, "direct_absorption_at_589_nm_per_μm": 2.6, "efficiency_of_an_ideal_solar_cell_0.5_μm_thick_by_direct_absorption_percent": 22.0}, "ground_state": {"method": "r²SCAN+rVV10", "program": "dft", "energy_above_hull_meV_per_atom": 14, "magnetic_order": "none"}, "notes_on_the_results": {"notes": ["Every transition is moved up by 0.39 eV, which makes the least direct gap 1.79 eV, as in HSE06. The band gap in HSE06 is 1.69 eV, and without phonons nothing is absorbed between the two.", "The transition across r²SCAN+rVV10's least direct gap, at Γ, is weak: its Kane energy 2|p|²/m is 0.05 eV, as a mean over polarisations. The first transition at that point whose mean Kane energy is 1 eV or more lies 0.48 eV higher.", "Some polarisation reaches 1 per μm at 1.83 eV, and at 2.06 eV all of them do, a spread of 0.23 eV. The first polarisation lies at 16° from a and the last at 45° from c, 79° apart.", "Up to 9 eV, the mean ε₂, smoothed by 0.1 eV, has a peak of 14 at 3.8 eV.", "Light of 589 nm lies above the direct gap, so the index there is the real part of a complex one, which we haven't tested and which can change fast with the wavelength. The mean index rises by 0.4668 from 656 to 486 nm, for an Abbe number of 5.6, which doesn't count, since the crystal absorbs at or near those wavelengths.", "Sunlight (AM1.5G) offers 22.6 mA/cm² above the band gap of 1.69 eV, of which a film 500 nm thick on a mirror, with no reflection at its front, absorbs 17.2 by direct transitions. With only the radiative loss of a perfect absorber with that gap, a film's efficiency would be 22.0%.", "Spin–orbit coupling, which is left out, narrows the least direct gap by 0.22 eV, and may move the onsets by as much. The absorption at 589 nm could then be much stronger.", "The remaining notes are on the crystal's structure and ground state.", "The ground state's band edges weren't searched for again with spin–orbit coupling, so its gap with that may be too wide."]}, "run_times": {"this_property": ["HSE06 single point with band energies (24 atoms, 12 k-points, bands at 9 k-points): 66 s on 32 vCPUs (AMD EPYC).", "r²SCAN+rVV10 single point with independent-particle optics (24 atoms, 24 k-points, 315 bands, k·p interpolation between the k-points): 60 s on 16 vCPUs (AMD EPYC).", "r²SCAN+rVV10 single point with independent-particle optics (24 atoms, 24 k-points, 1 k-point for the optics, 40 empty bands): 59 s on 16 vCPUs (Intel Xeon).", "Together these used 67 vCPU-minutes."]}}